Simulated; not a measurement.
{"formula": "SrAg2SiS4", "space_group": "I222", "property": "lattice thermal conductivity", "of": {"temperature_K": 600}, "method": {"name": "the phonons' Boltzmann equation with three-phonon, four-phonon and isotope scattering, and wave-like tunnelling between branches, on forces from r²SCAN", "program": "The DFT code, phono3py 4.13 and FourPhonon 1.3, with our own scripts for the force constants", "known_error": "In our tests near 300 K, some in PBEsol, crystals that were too anharmonic for this method or had imaginary modes came out at 0.3 to 4 times the measured value."}, "notes": ["The crystal is taken as perfectly ordered, and any mixing of its elements on one kind of site, as in a solid solution, would usually lower the conductivity, and greatly if their masses differ widely.", "Wavevectors q are in the reciprocal axes of the conventional cell.", "The remaining notes are on the crystal's structure and ground state.", "r²SCAN puts Cu's and Ag's filled d levels too high, so such a compound's gap is typically 0.6 to 1.1 eV too narrow, and can close."], "caution": "Some of these results are doubtful; see the notes after them.", "structure": {"cell": {"a": 6.747, "b": 6.841, "c": 7.626}, "sites": [["Ag", "4i", 0, 0, 0.2966], ["Sr", "2b", 0.5, 0, 0], ["Si", "2d", 0, 0.5, 0], ["S", "8k", 0.1827, 0.3164, 0.8422]], "relaxed_in": "r²SCAN", "starting_structure": "a calculated one, made by putting other elements into a structure from the Materials Project or the Crystallography Open Database and relaxing it with the learned potential PET-OMat"}, "values": {"conductivity_W_per_m_K": null}, "ground_state": {"method": "r²SCAN", "program": "dft", "energy_above_hull_meV_per_atom": 0, "magnetic_order": "none"}, "notes_on_the_results": {"notes": ["The conductivity isn't settled, since at 600 K the calculated widths of its phonons are on average 20.3% of their frequencies, counting none as over 100%, and we trust this perturbation theory only up to 8%. Without four-phonon scattering, whose calculated rates are unsure once they are so high, the mean width would be 9.9%. The fitted force constants give no imaginary phonon.", "The solution itself came to 0.45 W/(m K), as a mean over directions. That and the figures below may be far off, and count as no values. In our tests, crystals that were too anharmonic mostly came out at 0.4 to 0.9 times their measured conductivities, but CuI at 4 times. The force constants were fitted to the forces in 178 randomly displaced supercells, with Born charges found by perturbation theory with r²SCAN.", "By direction, the solution came to 0.55 W/(m K) along a, 0.38 along b and 0.43 along c.", "The heat capacity is 1.83 MJ/(m³ K). In displacements as large as classical thermal motion's, the cubic forces are 27% of the harmonic ones. The strongest bonds set that figure, which says little of a loosely held atom. Over all the modes, most of which carry little heat, the phonons' widths are on average 20.3% of their frequencies, and would be 9.9% without four-phonon scattering. Four-phonon collisions make 32% of the scattering of those that carry the heat.", "Half of the heat is carried by phonons below 32 cm⁻¹, and nine tenths below 210, in a spectrum that reaches 536 and whose widest gap runs from 396 to 494. Half is carried by free paths of over 3.8 nm, in modes that hold 0.64% of the heat capacity. Half is carried by phonons that are faster than 1.8 km/s, and half by those that live longer than 2.2 ps. These medians follow whichever modes still carry the heat, so more scattering can raise them.", "By frequency, in steps of 50 cm⁻¹ from zero, the shares of the heat are 62, 18, 5, 5, 3 and 4%, with 4% above 300. By branch, counted from the lowest at each wavevector, the first 6 carry 20, 28, 13, 2, 2 and 3%, and the other 18 together 32%.", "These are the 8 modes with the largest shares of the heat on this mesh of 1,458 wavevectors, each with its number of equivalent wavevectors, its frequency, speed and lifetime, and their joint share: branch 2 at q = (0, 0, 1/9), ×2, 11 cm⁻¹, 2.1 km/s, 30 ps, 3.5%; branch 1 at q = (0, 0, 1/9), ×2, 10 cm⁻¹, 2.1 km/s, 29 ps, 3.2%; branch 3 at q = (0, 0, 1/9), ×2, 18 cm⁻¹, 3.3 km/s, 10 ps, 2.8%; branch 3 at q = (1/9, 0, 1/9), ×4, 32 cm⁻¹, 4.1 km/s, 3.1 ps, 2.6%; branch 2 at q = (1/9, 1/9, 0), ×4, 17 cm⁻¹, 2.0 km/s, 12 ps, 2.6%; branch 2 at q = (0, 1/9, 0), ×2, 12 cm⁻¹, 2.1 km/s, 17 ps, 2.3%; branch 2 at q = (1/9, 1/9, 1/9), ×8, 20 cm⁻¹, 1.9 km/s, 6.8 ps, 2.2%; branch 1 at q = (1/9, 1/9, 1/9), ×8, 17 cm⁻¹, 1.9 km/s, 6.0 ps, 1.8%. The modes nearest Γ also stand for the longer waves that the mesh misses, so their shares, and those of the lowest frequencies, depend on the mesh. The four-phonon rates are sampled at random, so the lifetime and share of a mode that is scattered mostly that way can be far off.", "It would be 30% higher without four-phonon scattering, the same with one isotope of each element, and the same by relaxation times. Tunnelling between modes gives 54% of it, or 0.25 W/(m K), which is left out of the shares of the heat above. Our own correction for the longest sound waves, which phono3py's mesh samples poorly, gives 6% of the conductivity. In grains of 100 nm, whose walls scatter every phonon, it is 0.43 W/(m K), or 96% as much. That includes 0.25 W/(m K) of tunnelling, which was calculated again with the walls' scattering added to the modes' widths. Of the heat in those grains, tunnelling aside, half is carried below 34 cm⁻¹ and nine tenths below 219, and the lowest three branches carry 58%. With tunnelling, the conductivity within such a grain is 0.53 W/(m K) along a, 0.37 along b and 0.40 along c. Tunnelling isn't calculated again for the mean values without four-phonon scattering and with one isotope of each element, but is held at 0.25 W/(m K).", "By the fitted force constants, the lowest optical mode at Γ is 45 cm⁻¹, moving the atoms mostly along c, with 100% of its kinetic energy on Ag; and the lowest mode of the waves that double the cell, at the zone-boundary point q = (0, 0, 1), is 32 cm⁻¹, moving the atoms mostly along c, with 100% of its kinetic energy on Ag. Under 40 cm⁻¹ the fit can be off by tens of cm⁻¹, and can hide a weak instability. A mode can be low because its atoms are heavy, so these shares needn't show which atom is held most loosely.", "At 600 K its phonons are strongly damped. Heat then also shifts their frequencies, which is left out, and can change the value by a third or more.", "A separate calculation of its harmonic spectrum, by frozen waves, found no imaginary mode at its own wavevectors."]}, "run_times": {"this_property": ["Drawing of randomly displaced supercells: 2 s on 4 vCPUs (AMD EPYC).", "r²SCAN single point, 82 runs: from 6 s (40 atoms, 9 k-points) to 15 s (40 atoms, 12 k-points) on 16 vCPUs (AMD EPYC), summing to 13 min.", "r²SCAN single point, 100 runs: from 8 s (24 atoms, 12 k-points) to 32 s (32 atoms, 12 k-points) on 4 vCPUs (AMD EPYC), summing to 31 min.", "r²SCAN DFPT permittivity and Born charges with their ground state (8 atoms, 96 k-points, further k-points of its own for the field's response): 23 s on 16 vCPUs (AMD EPYC).", "phono3py and FourPhonon, phonon Boltzmann transport with three-phonon scattering and randomly sampled four-phonon processes, after a fit of force constants to given forces (8 atoms, 1,458 three-phonon q-points): 4.3 min on 16 vCPUs (AMD EPYC).", "Together these used 6.8 vCPU-hours."]}}